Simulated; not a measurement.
{"series": "Exchange of X in Ir(CO)2X with H2, in the gas", "what_changes": "the ligand X", "about": "These values are gathered from the members' own records, and the series may have further members that aren't given here. A pair of members is compared in the methods that have both. The methods disagree on it if two put it in opposite orders, each by more than any stated margin, and it's otherwise too close to tell if one is within that margin. Signs are counted likewise. A percentage is null where the mean size is within the margin. Agreement between methods doesn't show that they're right.", "quantities": [{"quantity": "the reaction's enthalpy at 298 K, in kJ/mol", "methods_and_checks": ["Single points, in Gaussian bases, on PBE0-D3(BJ) structures, with shared vibrational and spin–orbit terms. CCSD(T) is in a triple-zeta basis, with MP2's correction to quadruple zeta. A member may never have been made. The check that follows covers only the members that are marked as within it. On 30 measured exchange enthalpies (nearly all the mean, per ligand, of replacing all of a centre's halides, methyls or hydrides with HF or water), ωB97M-V is off by a mean of 5 kJ/mol (11%), and passes the marks that were set beforehand."], "members": [{"member": "IrCp(CO)2 (X = Cp)", "ωB97M-V": 210.3, "PBE0-D3(BJ)": 204.2, "r²SCAN-D4": 201.2, "ωB97M(2)": 235.5, "CCSD(T)": 208.0}, {"member": "Ir(MeCp)(CO)2 (X = MeCp, methylcyclopentadienyl)", "ωB97M-V": 210.8, "PBE0-D3(BJ)": 204.1, "r²SCAN-D4": 201.2, "ωB97M(2)": 237.5, "CCSD(T)": 210.1}, {"member": "Ir(EtCp)(CO)2 (X = EtCp, ethylcyclopentadienyl)", "ωB97M-V": 212.7, "PBE0-D3(BJ)": 206.2, "r²SCAN-D4": 202.5, "ωB97M(2)": 239.7, "CCSD(T)": 212.0}, {"member": "Ir(C5Me5)(CO)2 (X = C5Me5, pentamethylcyclopentadienyl)", "ωB97M-V": 220.0, "PBE0-D3(BJ)": 214.8, "r²SCAN-D4": 211.5, "ωB97M(2)": 250.6, "CCSD(T)": 221.2}, {"member": "Ir(allyl)(CO)2 (X = allyl, allyl)", "ωB97M-V": 126.4, "PBE0-D3(BJ)": 125.4, "r²SCAN-D4": 127.8, "ωB97M(2)": 143.5, "CCSD(T)": 127.4}, {"member": "IrCl(CO)2 (X = Cl)", "ωB97M-V": 101.0, "PBE0-D3(BJ)": 104.1, "r²SCAN-D4": 114.4, "ωB97M(2)": 110.6, "CCSD(T)": 102.8}, {"member": "Ir(acac)(CO)2 (X = acac, acetylacetonato)", "ωB97M-V": 183.9, "PBE0-D3(BJ)": 175.6, "r²SCAN-D4": 191.2, "ωB97M(2)": 203.1, "CCSD(T)": 192.3}, {"member": "Ir(hfac)(CO)2 (X = hfac, hexafluoroacetylacetonato)", "ωB97M-V": 186.7, "PBE0-D3(BJ)": 178.6, "r²SCAN-D4": 194.5, "ωB97M(2)": 205.1, "CCSD(T)": 194.0}, {"member": "Ir(thd)(CO)2 (X = thd, 2,2,6,6-tetramethyl-3,5-heptanedionato)", "ωB97M-V": 183.2, "PBE0-D3(BJ)": 176.1, "r²SCAN-D4": 190.8, "ωB97M(2)": 204.3, "CCSD(T)": 193.7}, {"member": "Ir(Me-amd)(CO)2 (X = Me-amd, N,N'-dimethylacetamidinato)", "ωB97M-V": 165.4, "PBE0-D3(BJ)": 167.6, "r²SCAN-D4": 173.2, "ωB97M(2)": 188.9, "CCSD(T)": 179.3}, {"member": "Ir(iPr-amd)(CO)2 (X = iPr-amd, N,N'-diisopropylacetamidinato)", "ωB97M-V": 178.5, "PBE0-D3(BJ)": 178.8, "r²SCAN-D4": 184.7, "ωB97M(2)": 204.5, "CCSD(T)": 194.0}], "agreement": {"margin": 4.0, "all methods": {"on_each_member's_sign": {"agree": 11, "disagree": 0}, "on_each_pair's_order": {"agree": 46, "disagree": 0, "too_close_to_tell": 9}}, "PBE0-D3(BJ) against ωB97M-V": {"on_each_member's_sign": {"agree": 11, "disagree": 0}, "on_each_pair's_order": {"agree": 46, "disagree": 0, "too_close_to_tell": 9}, "mean_difference": -3.95, "mean_absolute_difference_as_percent_of_the_mean_size": 2.8, "mean_absolute_difference_in_changes_between_members_as_percent_of_their_mean_size": 11.6}, "r²SCAN-D4 against ωB97M-V": {"on_each_member's_sign": {"agree": 11, "disagree": 0}, "on_each_pair's_order": {"agree": 49, "disagree": 0, "too_close_to_tell": 6}, "mean_difference": 1.28, "mean_absolute_difference_as_percent_of_the_mean_size": 4.5, "mean_absolute_difference_in_changes_between_members_as_percent_of_their_mean_size": 24.2}, "ωB97M(2) against ωB97M-V": {"on_each_member's_sign": {"agree": 11, "disagree": 0}, "on_each_pair's_order": {"agree": 46, "disagree": 0, "too_close_to_tell": 9}, "mean_difference": 22.2, "mean_absolute_difference_as_percent_of_the_mean_size": 12.4, "mean_absolute_difference_in_changes_between_members_as_percent_of_their_mean_size": 16.4}, "CCSD(T) against ωB97M-V": {"on_each_member's_sign": {"agree": 11, "disagree": 0}, "on_each_pair's_order": {"agree": 46, "disagree": 0, "too_close_to_tell": 9}, "mean_difference": 5.08, "mean_absolute_difference_as_percent_of_the_mean_size": 3.2, "mean_absolute_difference_in_changes_between_members_as_percent_of_their_mean_size": 17.7}}}, {"quantity": "the saddle point's enthalpy over the separate reactants at 298 K, in kJ/mol", "methods_and_checks": ["Single points, in Gaussian bases, on PBE0-D3(BJ) structures, with shared vibrational and spin–orbit terms. CCSD(T) is in a triple-zeta basis, with MP2's correction to quadruple zeta. A member may never have been made. The check that follows covers only the members that are marked as within it. A check on 9 measured activation energies (of β-hydride elimination from alkyls of B, Al and Ga, and of the decay of SiH4, Si2H6 and GeH4) missed its marks, as only 5 gave a saddle in PBE0. With ωB97M-V added for such saddles, 9 of the same cases give one, and ωB97M-V is off by a mean of 10 kJ/mol (6.3%), and most on Si2H6, whose saddle lies under its products. Its changes between like molecules are 83% off, and too few are clear for a verdict. Any complex of the two reactants isn't calculated here. Where a Lewis acid meets a base such as NH3 or H2O, the barrier from their complex can be higher by 100 kJ/mol or more."], "members": [{"member": "Ir(MeCp)(CO)2 (X = MeCp, methylcyclopentadienyl)", "note": "In enthalpy the saddle lies below the separate products, so parting those takes more than this barrier. Oxidative addition followed by reductive elimination, a common path on a centre with d electrons to spare, wasn't searched.", "ωB97M-V": 163.4, "PBE0-D3(BJ)": 142.8, "r²SCAN-D4": 137.2, "ωB97M(2)": 168.1, "CCSD(T)": 160.6}, {"member": "Ir(EtCp)(CO)2 (X = EtCp, ethylcyclopentadienyl)", "note": "In enthalpy the saddle lies below the separate products, so parting those takes more than this barrier. Oxidative addition followed by reductive elimination, a common path on a centre with d electrons to spare, wasn't searched.", "ωB97M-V": 163.7, "PBE0-D3(BJ)": 143.3, "r²SCAN-D4": 137.8, "ωB97M(2)": 168.1, "CCSD(T)": 160.9}, {"member": "Ir(C5Me5)(CO)2 (X = C5Me5, pentamethylcyclopentadienyl)", "note": "In enthalpy the saddle lies below the separate products, so parting those takes more than this barrier. Oxidative addition followed by reductive elimination, a common path on a centre with d electrons to spare, wasn't searched.", "ωB97M-V": 166.5, "PBE0-D3(BJ)": 145.3, "r²SCAN-D4": 137.7, "ωB97M(2)": 172.1, "CCSD(T)": 163.3}, {"member": "IrCl(CO)2 (X = Cl)", "note": "In enthalpy the saddle lies below the separate products, so parting those takes more than this barrier. Oxidative addition followed by reductive elimination, a common path on a centre with d electrons to spare, wasn't searched.", "ωB97M-V": 33.1, "PBE0-D3(BJ)": 37.1, "r²SCAN-D4": 48.1, "ωB97M(2)": 35.7, "CCSD(T)": 41.2}, {"member": "Ir(acac)(CO)2 (X = acac, acetylacetonato)", "note": "In enthalpy the saddle lies below the separate products, so parting those takes more than this barrier. Oxidative addition followed by reductive elimination, a common path on a centre with d electrons to spare, wasn't searched.", "ωB97M-V": 129.6, "PBE0-D3(BJ)": 121.7, "r²SCAN-D4": 128.0, "ωB97M(2)": 134.4, "CCSD(T)": 135.9}, {"member": "Ir(hfac)(CO)2 (X = hfac, hexafluoroacetylacetonato)", "note": "PBE0-D3(BJ) gave no saddle here that could be followed down to both sides, so for this barrier the structures and vibrations of the saddle and the reactants are ωB97M-V's. In enthalpy the saddle lies below the separate products, so parting those takes more than this barrier. Oxidative addition followed by reductive elimination, a common path on a centre with d electrons to spare, wasn't searched.", "ωB97M-V": 108.5, "PBE0-D3(BJ)": 95.0, "r²SCAN-D4": 102.8, "ωB97M(2)": 114.7, "CCSD(T)": 116.2}, {"member": "Ir(thd)(CO)2 (X = thd, 2,2,6,6-tetramethyl-3,5-heptanedionato)", "note": "In enthalpy the saddle lies below the separate products, so parting those takes more than this barrier. Oxidative addition followed by reductive elimination, a common path on a centre with d electrons to spare, wasn't searched.", "ωB97M-V": 131.8, "PBE0-D3(BJ)": 124.9, "r²SCAN-D4": 131.0, "ωB97M(2)": 137.3}, {"member": "Ir(iPr-amd)(CO)2 (X = iPr-amd, N,N'-diisopropylacetamidinato)", "note": "In enthalpy the saddle lies below the separate products, so parting those takes more than this barrier. Oxidative addition followed by reductive elimination, a common path on a centre with d electrons to spare, wasn't searched.", "ωB97M-V": 95.5, "PBE0-D3(BJ)": 87.2, "r²SCAN-D4": 87.0, "ωB97M(2)": 97.3, "CCSD(T)": 100.1}], "agreement": {"margin": 4.0, "all methods": {"on_each_member's_sign": {"agree": 8, "disagree": 0}, "on_each_pair's_order": {"agree": 24, "disagree": 0, "too_close_to_tell": 4}}, "PBE0-D3(BJ) against ωB97M-V": {"on_each_member's_sign": {"agree": 8, "disagree": 0}, "on_each_pair's_order": {"agree": 24, "disagree": 0, "too_close_to_tell": 4}, "mean_difference": -11.8, "mean_absolute_difference_as_percent_of_the_mean_size": 10.4, "mean_absolute_difference_in_changes_between_members_as_percent_of_their_mean_size": 19.9}, "r²SCAN-D4 against ωB97M-V": {"on_each_member's_sign": {"agree": 8, "disagree": 0}, "on_each_pair's_order": {"agree": 24, "disagree": 0, "too_close_to_tell": 4}, "mean_difference": -10.3, "mean_absolute_difference_as_percent_of_the_mean_size": 11.3, "mean_absolute_difference_in_changes_between_members_as_percent_of_their_mean_size": 35.3}, "ωB97M(2) against ωB97M-V": {"on_each_member's_sign": {"agree": 8, "disagree": 0}, "on_each_pair's_order": {"agree": 24, "disagree": 0, "too_close_to_tell": 4}, "mean_difference": 4.45, "mean_absolute_difference_as_percent_of_the_mean_size": 3.6, "mean_absolute_difference_in_changes_between_members_as_percent_of_their_mean_size": 3.4}, "CCSD(T) against ωB97M-V": {"on_each_member's_sign": {"agree": 7, "disagree": 0}, "on_each_pair's_order": {"agree": 18, "disagree": 0, "too_close_to_tell": 3}, "mean_difference": 2.56, "mean_absolute_difference_as_percent_of_the_mean_size": 4.1, "mean_absolute_difference_in_changes_between_members_as_percent_of_their_mean_size": 10.8}}}]}